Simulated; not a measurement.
{"formula": "TmRh3C", "space_group": "Pm-3m", "property": "Seebeck coefficient against doping and temperature", "of": {"carriers": "holes"}, "method": {"name": "Boltzmann equation at a constant relaxation time, on HSE06's bands without spin–orbit coupling, as our own script fitted them to its levels and r²SCAN's", "program": "Our DFT code and BoltzTraP2 26.3.1", "known_error": "In our tests on five undoped semimetals at 300 K, it had the wrong sign in two, and missed the measured coefficients by 8 to 79 μV/K, while it gave another, Fe₂VAl, a false gap of about 1 eV. In later tests with our DFT code on ScAs and WSi₂, whose bands overlap by over 1 eV, it had the right signs, and missed their small coefficients by up to 7 μV/K. Our only test on a doped crystal whose bands overlap by over 0.1 eV in r²SCAN was Cu₃SbSe₄, which is really a semiconductor, and there it missed measured coefficients by up to 370 μV/K. Those tests were with spin–orbit coupling."}, "notes": ["Each mass is that of one parabolic band with as many holes and the same conductivity or Seebeck coefficient. Those are of the holes alone, and count the undoped crystal's own among them.", "While one sign of carrier conducts, the coefficient depends on how the relaxation time changes with energy, and not on its length. The second set of values has scattering in proportion to the density of states, which in doped crystals missed measurements by more, nearly always falling short, and sometimes had the wrong sign. Among undoped semimetals it had the measured sign in CoSi, NbP, NbAs, TaAs and ScAs, but on r²SCAN's bands not in Fe₂VAl.", "Doping only moves the Fermi level in the static crystal's bands, which is crude at 10²¹ per cm³. Phonon drag and polarons are left out, and whether the crystal can be so doped or so heated isn't calculated.", "The remaining notes are on the crystal's structure and ground state.", "Tm is calculated as trivalent, with its 4f electrons held in the core, so their moment and levels are left out. Its PAW file is pslibrary's, regenerated with an added f projector that was set by agreement with VASP."], "caution": "Some of these results are doubtful; see the notes after them.", "values": {"net_doping_per_cm3": [1e+18, 1e+19, 1e+20, 1e+21], "seebeck_coefficient_microvolt_per_K": {"300 K": [-6, -6, -5, 38], "600 K": [-5, -5, -1, 62], "900 K": [9, 10, 16, 77]}, "seebeck_coefficient_with_scattering_by_density_of_states_microvolt_per_K": {"300 K": [14, 14, 15, -24], "600 K": [14, 14, 13, -24], "900 K": [9, 9, 8, -14]}, "conductivity_over_relaxation_time_1e18_per_ohm_m_s": {"300 K": [70, 70, 69, 93], "600 K": [73, 73, 72, 96], "900 K": [79, 79, 80, 100]}, "undoped_seebeck_coefficient_microvolt_per_K": {"300 K": -6, "600 K": -5, "900 K": 9}, "undoped_seebeck_coefficient_with_scattering_by_density_of_states_microvolt_per_K": {"300 K": 14, "600 K": 14, "900 K": 9}, "undoped_conductivity_over_relaxation_time_1e18_per_ohm_m_s": {"300 K": 70, "600 K": 73, "900 K": 79}, "undoped_carriers_of_each_sign_per_cm3": {"300 K": 4.7e+20, "600 K": 4.9e+20, "900 K": 5.6e+20}, "fermi_level_below_the_valence_band_top_eV": {"300 K": [0.97, 0.97, 0.99, 1.18], "600 K": [0.97, 0.97, 0.99, 1.16], "900 K": [0.97, 0.97, 0.99, 1.14]}, "conductivity_mass_in_electron_masses": {"300 K": [0.26, 0.26, 0.26, 0.31], "600 K": [0.27, 0.27, 0.27, 0.32], "900 K": [0.28, 0.28, 0.28, 0.33]}, "seebeck_mass_in_electron_masses": {"300 K": [0.27, 0.27, 0.27, 1.3], "600 K": [0.34, 0.35, 0.38, 1.3], "900 K": [0.52, 0.52, 0.57, 1.3]}, "highest_power_factor_over_relaxation_time_1e10_W_per_m_K2_s": {"300 K": 14, "600 K": 37, "900 K": 61}, "doping_at_that_power_factor_per_cm3": {"300 K": 1e+21, "600 K": 1e+21, "900 K": 1e+21}, "seebeck_coefficient_at_that_power_factor_microvolt_per_K": {"300 K": 38, "600 K": 62, "900 K": 77}, "overlap_of_these_bands_eV": 1.15}, "structure": {"cell": {"a": 4.122}, "sites": [["Tm", "1a", 0, 0, 0], ["Rh", "3c", 0, 0.5, 0.5], ["C", "1b", 0.5, 0.5, 0.5]], "relaxed_in": "r²SCAN", "starting_structure": "a calculated one from the Materials Project"}, "ground_state": {"method": "r²SCAN", "program": "our DFT code", "energy_above_hull_meV_per_atom": 30, "magnetic_order_without_4f_moments": "none"}, "notes_on_the_results": {"notes": ["The bands are r²SCAN's, corrected by a fit to HSE06's own levels at 78 k-points. Near the edges the fit misses a point that is left out of it by about 15 meV, on average.", "The bands have an overlap of 1.15 eV, against an overlap of 1.09 eV in r²SCAN. A narrow gap or an overlap can change much with the method, and these results with it. The 4f electrons of Tm are held in the core. That leaves out their moments, which would scatter the carriers, and their levels, which may lie in the gap and trap them.", "Within 0.3 eV of their top, the valence bands have maxima at R (one valley). Valleys with a barrier of under 15 meV between them count as one.", "These bands leave out spin–orbit coupling, which our DFT code can't give with the PAW files that we made to hold 4f in the core. It would change the coefficient wherever it splits or moves a band's edge. In VASP's r²SCAN, the bands have an overlap of 0.85 eV with it, and an overlap of 1.09 eV without.", "BoltzTraP2 interpolated the bands from 640 k-points that symmetry leaves distinct, and misses further points in and around the overlap by about 5 meV.", "If the real crystal has a gap, even HSE06 may leave it too narrow or closed, since the structure was relaxed without one, which can move the bonds that set it.", "The undoped crystal's own electrons and holes change the coefficient by 10 μV/K or more up to 10²⁰ per cm³ at 300 K, up to 10²⁰ at 600 K and up to 10²¹ at 900 K, and the second set's often at heavier doping and lower temperature too. Those values, of which some even have their sign reversed, hang on the overlap, and on giving electrons and holes the same relaxation time.", "The undoped values hang on the overlap, and the coefficient above all on the assumption that electrons and holes have the same relaxation time. At 300 and 600 K the two sets disagree even in its sign, so the bands alone don't settle it.", "The highest power factor is sought among the dopings of 10¹⁷ to 10²¹ per cm³ that give the coefficient the carriers' own sign, and leave the Fermi level within 0.5 eV of the overlap. At 300, 600 and 900 K it is still rising at one of those limits. At 300, 600 and 900 K its coefficient is under 100 μV/K in size, so the carriers' own conduction of heat would leave a poor thermoelectric."]}, "run_times": {"this_property": ["Our DFT code, r²SCAN single point with band energies, 8 runs (5 atoms, 686 k-points): from 6 s (bands at 10 k-points) to 13 s (bands at 249 k-points) on 4 vCPUs (AMD EPYC), summing to 73 s.", "Gaussian-process model of a hybrid's correction to the bands, 4 runs: 1 to 2 s each on 4 vCPUs, summing to 6 s.", "Our DFT code, HSE06 single point with band energies, 3 runs (5 atoms, 5×5×5 k-mesh, light settings): from 2.1 min (bands at 20 k-points) to 3.1 min (bands at 28 k-points) on 16 vCPUs (AMD EPYC), summing to 8.2 min.", "BoltzTraP2, band interpolation and Boltzmann transport (5 atoms, 9 bands, 640 irreducible k-points): 59 s on 4 vCPUs (AMD EPYC).", "BoltzTraP2, band interpolation and search for valleys (5 atoms, 9 bands, 640 irreducible k-points): 49 s on 4 vCPUs (AMD EPYC).", "Together these used 2.4 vCPU-hours."]}}